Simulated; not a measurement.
{"formula": "Ga2SiSe", "space_group": "I-42d", "property": "lattice thermal conductivity", "of": {"temperature_K": 300}, "method": {"name": "the phonons' Boltzmann equation with three-phonon, four-phonon and isotope scattering, and wave-like tunnelling between branches, on forces from r²SCAN", "program": "The DFT code, phono3py 4.13 and FourPhonon 1.3, with our own scripts for the force constants", "known_error": "In our test of r²SCAN near 300 K on 44 crystals that are bonded in three dimensions, it lay typically 13% above single crystals' measured values and 50% above polycrystals', and one in ten was off by a factor of 2."}, "notes": ["The crystal is taken as perfectly ordered, and any mixing of its elements on one kind of site, as in a solid solution, would usually lower the conductivity, and greatly if their masses differ widely.", "The conductivity is a mean over directions, for the perfect lattice as it is at 0 K, whether or not that survives to this temperature.", "The force constants were fitted to the forces in 140 randomly displaced supercells, with Born charges found by perturbation theory with r²SCAN.", "The strongest bonds set the cubic forces' share, which says little of a loosely held atom.", "The carriers' medians are weighted by the heat that each mode carries, and that of the free path needn't be the product of the other two. These medians follow whichever modes still carry the heat, so more scattering can raise them.", "Branches are counted from the lowest at each wavevector.", "The phonons' mesh has 1,210 wavevectors, and a listed mode's share of the heat is that of all its equivalent wavevectors together. The modes nearest Γ also stand for the longer waves that the mesh misses, so their shares, and those of the lowest frequencies, depend on the mesh.", "Tunnelling between branches is in the conductivity, and is left out of the shares of the heat and of the medians.", "The grains' walls are taken to scatter every phonon. The values by axis within one grain have the bulk crystal's tunnelling.", "Wavevectors q are in the reciprocal axes of the conventional cell.", "The remaining notes are on the crystal's structure and ground state.", "The gap in r²SCAN is typically 20 to 30% too narrow, by our tests."], "values": {"conductivity_W_per_m_K": 11, "conductivity_by_axis_W_per_m_K": {"a": 12, "b": 12, "c": 11}, "isotopically_pure_conductivity_W_per_m_K": 12, "conductivity_in_100_nm_grains_W_per_m_K": 5.6, "conductivity_by_axis_within_one_100_nm_grain_W_per_m_K": {"a": 5.9, "b": 5.9, "c": 5.0}, "frequency_below_which_heat_is_carried_in_100_nm_grains_cm-1": {"50%": 66, "90%": 142}, "percent_of_heat_by_the_lowest_three_branches_in_100_nm_grains": 58, "lattice_thermal_diffusivity_mm2_per_s": 7.0, "isochoric_heat_capacity_MJ_per_m3_K": 1.63, "heat_carriers": {"median_free_path_nm": 110, "median_speed_km_per_s": 2.5, "median_lifetime_ps": 41, "percent_of_heat_capacity_that_carries_half_the_heat": 1.3}, "frequency_below_which_heat_is_carried_cm-1": {"50%": 50, "90%": 120}, "percent_of_heat_by_frequency_cm-1": {"0 to 20": 11, "20 to 40": 27, "40 to 60": 28, "60 to 80": 12, "80 to 100": 8, "100 to 120": 4, "120 to 140": 5, "140 to 160": 3, "over 160": 2}, "percent_of_heat_by_branch": {"1": 33, "2": 21, "3": 22, "4": 3, "5": 4, "6": 2, "7 to 24": 15}, "modes_that_carry_the_most_heat": [{"branch": 3, "at": "q = (1/11, 0, 0)", "equivalent_wavevectors": 4, "frequency_cm-1": 25, "speed_km_per_s": 4.7, "lifetime_ps": 210, "percent_of_heat": 5.3}, {"branch": 1, "at": "q = (1/11, 0, 1/5)", "equivalent_wavevectors": 8, "frequency_cm-1": 19, "speed_km_per_s": 2.4, "lifetime_ps": 380, "percent_of_heat": 4.6}, {"branch": 3, "at": "q = (1/11, 0, 1/5)", "equivalent_wavevectors": 8, "frequency_cm-1": 40, "speed_km_per_s": 4.9, "lifetime_ps": 57, "percent_of_heat": 2.9}, {"branch": 3, "at": "q = (0, 0, 1/5)", "equivalent_wavevectors": 2, "frequency_cm-1": 28, "speed_km_per_s": 4.8, "lifetime_ps": 170, "percent_of_heat": 2.5}, {"branch": 1, "at": "q = (1/11, 1/11, 0)", "equivalent_wavevectors": 4, "frequency_cm-1": 17, "speed_km_per_s": 2.2, "lifetime_ps": 370, "percent_of_heat": 1.9}, {"branch": 3, "at": "q = (1/11, 1/11, 0)", "equivalent_wavevectors": 4, "frequency_cm-1": 39, "speed_km_per_s": 5.0, "lifetime_ps": 70, "percent_of_heat": 1.8}, {"branch": 2, "at": "q = (1/11, 0, 0)", "equivalent_wavevectors": 4, "frequency_cm-1": 17, "speed_km_per_s": 3.2, "lifetime_ps": 140, "percent_of_heat": 1.7}, {"branch": 1, "at": "q = (2/11, 1/11, 1/5)", "equivalent_wavevectors": 16, "frequency_cm-1": 34, "speed_km_per_s": 2.6, "lifetime_ps": 80, "percent_of_heat": 1.7}], "heat_capacity_weighted_anharmonic_linewidth_percent_of_frequency": 0.82, "cubic_forces_at_classical_thermal_displacements_percent_of_harmonic": 17, "four_phonon_percent_of_heat_carrying_phonons_scattering": 9, "tunnelling_percent_of_conductivity": 1}, "structure": {"cell": {"a": 5.679, "c": 11.481}, "sites": [["Ga", "8d", 0.2233, 0.25, 0.125], ["Si", "4a", 0, 0, 0], ["Se", "4b", 0, 0, 0.5]], "relaxed_in": "r²SCAN", "starting_structure": "a calculated one from the Alexandria database"}, "ground_state": {"method": "r²SCAN", "program": "dft", "energy_above_hull_meV_per_atom": 37, "magnetic_order": "none"}, "notes_on_the_results": {"notes": ["The conductivity would be 11% higher without four-phonon scattering, and 1% lower in the relaxation-time approximation.", "Our own correction for the longest sound waves, which phono3py's mesh samples poorly, gives 11% of the conductivity.", "By the fitted force constants, the lowest optical mode at Γ is 74 cm⁻¹, moving the atoms mostly perpendicular to c, with 73% of its kinetic energy on Ga and 23% on Se; and the lowest mode of the waves that double the cell, at q = (1/2, 1/2, 0), is 58 cm⁻¹, moving the atoms mostly perpendicular to c, with 61% of its kinetic energy on Ga and 31% on Se.", "A separate calculation of its harmonic spectrum, by frozen waves, found no imaginary mode at its own wavevectors."]}, "run_times": {"this_property": ["Drawing of randomly displaced supercells: 1 s on 4 vCPUs (AMD EPYC).", "r²SCAN single point, 80 runs: from 7 s (32 atoms, 12 k-points) to 19 s (40 atoms, 9 k-points) on 16 vCPUs, summing to 16 min.", "r²SCAN single point, 64 runs: from 15 s (24 atoms, 9 k-points) to 37 s (40 atoms, 6 k-points) on 4 vCPUs (AMD EPYC), summing to 24 min.", "r²SCAN DFPT permittivity and Born charges with their ground state (8 atoms, 147 k-points, further k-points of its own for the field's response): 35 s on 16 vCPUs (AMD EPYC).", "phono3py and FourPhonon, phonon Boltzmann transport with three-phonon scattering and randomly sampled four-phonon processes, after a fit of force constants to given forces (8 atoms, 1,210 three-phonon q-points): 2.8 min on 16 vCPUs (Intel Xeon).", "Together these used 6.9 vCPU-hours."]}}